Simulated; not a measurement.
{"material": "amorphous Nb₂O₅ on monolayer MoS₂", "family": "amorphous insulators on monolayer channels", "design": {"channel": "MoS2", "host": "Nb", "guest": null, "share": 0.3, "nitrogen": 0}, "what": "one periodic stack of amorphous Nb₂O₅ and monolayer MoS₂, with two interfaces", "formula": "Mo12Nb32H8O84S24", "method": "A stack is periodic, with one perfect trigonal prismatic sheet of 12 formula units between the two faces of a film of the insulator. The film was melted and quenched alone by the learned potential PET-MAD, with every mass set to 25 u, and four hydrogens on each face, which extra anions balance (two H₂O in an oxide). Restraints kept it within 21 Å, the anions apart, and each hydrogen on an anion near its face. That potential, with D3's dispersion, laid the sheet on the film and set the stack's height. Then r²SCAN+rVV10 relaxed its atoms for up to about eight steps at Γ, and r²SCAN at one other k-point lined up the sheet and the film's middle by the potentials at their atoms. The insulator's edges are medians over 6 cells of the glass alone, which PET-MAD quenched and r²SCAN relaxed. They are from PBE0 with 1/ε∞ of exact exchange, in one snapshot of PET-MAD's zero-point and 300 K vibrations. The sheet is cut from the 2H crystal, as r²SCAN+rVV10 relaxes that. Its edges are the free sheet's in HSE06, each moved as spin–orbit coupling moves r²SCAN's. The code is our DFT code, but for the crystal, the spin–orbit shifts and the glass's ε∞, which are VASP's.", "check_against_measurements": {"summary": "This method failed its check, against 20 barriers for holes by photoemission on MoS₂ and WS₂ of one or more layers. A change of insulator was 1.31 eV off (root mean square), where 0.5 was allowed and predicting no change gives 1.28. The values were 1.0 eV off, and the worst, one each of TiO₂ and ZnO, 2.5 eV. Three changes of channel on silica were 0.95 eV off, against 0.57. Six conduction edges by internal photoemission were from 0.4 eV too low to 1.4 eV too high. These figures are from before hydrogen was tethered to the anions in the melt. The channel's gap, which the barrier for electrons subtracts, is unchecked, as are the density, the permittivity and the bonds.", "properties": {}}, "caveats": ["The barriers rest on the dipoles of the film's faces, which the potential and the assumed amount of hydrogen set, and the standard errors leave that out. The potential feels no long-range field, and nothing keeps a film unpolarised. So a stack's barriers are for the film's middle, between faces whose own can differ by 2 eV. An insulator that is grown on a sheet may meet it quite differently, and its screening of the sheet's gap isn't included.", "A stack has a gap if r²SCAN gives it over 0.3 eV at its one k-point. The others are averaged in, and the mean is unsound if they are the majority.", "By our own rule, a cell is partly crystallised if its cations' strongest Bragg peak is over half a perfect crystal's. Glassy ones have 0.15 to 0.4 of it, and some lie between.", "The hybrid's gaps of these glasses can miss those of real films by about 2 eV either way. Silica's is 9.9 eV against a measured 8.9 (Afanas'ev and Stesmans, 2000).", "The quick quench leaves defects in some films, such as molecules of water, or silicon with under four anions."], "this_stack": {"electron_barrier_ev": 0.608, "hole_barrier_ev": 2.572, "r2scan_gap_at_one_k_point_ev": 1.711}, "mean_of_all_stacks": {"electron_barrier_ev": 0.379, "hole_barrier_ev": 2.801, "percent_with_a_gap": 100.0}, "partly_crystallised": false, "strongest_bragg_peak_of_the_cations": 0.259, "closest_pair_across_without_hydrogen": {"atoms": "S–O", "angstrom": 2.99}, "hydrogens_on_no_anion": 0, "oxygens_with_two_or_more_hydrogens": 1, "quench_ps": 14.4, "structure_from_learned_potential": {"lattice_angstrom": [[11.0, 0.0, 0.0], [-5.5, 9.526, 0.0], [0.0, 0.0, 24.583]], "sites_fractional": [["Mo", 0.1692, 0.6753, 0.061], ["S", 0.835, 0.3413, 0.9979], ["S", 0.8342, 0.3418, 0.124], ["Mo", 0.3366, 0.0078, 0.0604], ["S", 0.0016, 0.6745, 0.9979], ["S", 0.0012, 0.6745, 0.1241], ["Mo", 0.1691, 0.1749, 0.0611], ["S", 0.8349, 0.8411, 0.9984], ["S", 0.8348, 0.8411, 0.1246], ["Mo", 0.3353, 0.5071, 0.0618], ["S", 0.0015, 0.1743, 0.9982], ["S", 0.0013, 0.1746, 0.1246], ["Mo", 0.5008, 0.8405, 0.0608], ["S", 0.169, 0.5076, 0.9982], ["S", 0.1688, 0.5085, 0.1243], ["Mo", 0.501, 0.3397, 0.0616], ["S", 0.1687, 0.0079, 0.9976], ["S", 0.1709, 0.0081, 0.1233], ["Mo", 0.6673, 0.6735, 0.0615], ["S", 0.3356, 0.3414, 0.9983], ["S", 0.3349, 0.3406, 0.125], ["Mo", 0.8342, 0.0073, 0.0615], ["S", 0.4998, 0.6731, 0.9988], ["S", 0.5014, 0.6749, 0.1249], ["Mo", 0.6675, 0.1735, 0.0612], ["S", 0.3354, 0.841, 0.9972], ["S", 0.3364, 0.8427, 0.1238], ["Mo", 0.8348, 0.5075, 0.0611], ["S", 0.5022, 0.175, 0.9977], ["S", 0.5013, 0.1733, 0.1246], ["Mo", 0.0018, 0.8411, 0.0611], ["S", 0.6674, 0.5061, 0.9987], ["S", 0.668, 0.5071, 0.1246], ["Mo", 0.0014, 0.3412, 0.0612], ["S", 0.6682, 0.007, 0.9978], ["S", 0.6664, 0.0058, 0.1243], ["O", 0.8192, 0.3533, 0.3262], ["O", 0.4668, 0.7661, 0.844], ["O", 0.3076, 0.897, 0.8438], ["Nb", 0.7028, 0.7229, 0.7011], ["O", 0.5509, 0.0404, 0.7026], ["Nb", 0.4495, 0.909, 0.3259], ["Nb", 0.9976, 0.837, 0.3971], ["O", 0.8226, 0.2771, 0.4197], ["O", 0.657, 0.6386, 0.3212], ["Nb", 0.4856, 0.6212, 0.4813], ["O", 0.6799, 0.8375, 0.7624], ["O", 0.7478, 0.1038, 0.5029], ["O", 0.7826, 0.9007, 0.8532], ["O", 0.0077, 0.6727, 0.3715], ["O", 0.6529, 0.672, 0.8982], ["Nb", 0.3039, 0.2012, 0.595], ["O", 0.4026, 0.8806, 0.4076], ["O", 0.544, 0.7593, 0.6663], ["O", 0.0316, 0.9873, 0.2357], ["O", 0.3348, 0.3771, 0.6234], ["Nb", 0.1885, 0.2442, 0.4557], ["O", 0.679, 0.7925, 0.5019], ["O", 0.9743, 0.1349, 0.7723], ["Nb", 0.3454, 0.992, 0.4409], ["O", 0.3955, 0.1366, 0.7597], ["O", 0.7498, 0.4552, 0.4], ["O", 0.3119, 0.1632, 0.4367], ["Nb", 0.6459, 0.2366, 0.3778], ["O", 0.2574, 0.508, 0.7071], ["O", 0.0049, 0.2152, 0.4743], ["Nb", 0.5978, 0.1271, 0.5316], ["O", 0.8446, 0.0364, 0.3152], ["O", 0.0129, 0.8407, 0.6173], ["Nb", 0.8753, 0.3319, 0.6334], ["O", 0.9101, 0.0021, 0.5566], ["O", 0.4628, 0.2389, 0.6668], ["Nb", 0.9426, 0.9732, 0.6263], ["O", 0.5976, 0.3901, 0.7696], ["O", 0.0819, 0.4194, 0.7983], ["Nb", 0.4114, 0.3189, 0.7971], ["Nb", 0.9096, 0.3203, 0.4935], ["Nb", 0.9466, 0.4836, 0.3868], ["O", 0.2608, 0.2938, 0.756], ["O", 0.3043, 0.4318, 0.4707], ["Nb", 0.902, 0.9493, 0.7838], ["Nb", 0.8196, 0.9652, 0.4823], ["O", 0.1546, 0.8676, 0.4458], ["O", 0.5623, 0.9396, 0.5696], ["O", 0.4222, 0.0856, 0.3632], ["O", 0.6892, 0.1742, 0.6082], ["O", 0.9092, 0.8916, 0.7126], ["O", 0.0847, 0.4598, 0.3525], ["Nb", 0.8554, 0.2145, 0.2859], ["O", 0.5459, 0.6682, 0.4094], ["Nb", 0.8761, 0.6518, 0.6125], ["O", 0.2591, 0.1931, 0.2865], ["O", 0.3047, 0.7154, 0.3244], ["Nb", 0.6338, 0.3983, 0.692], ["O", 0.8001, 0.6083, 0.693], ["O", 0.3269, 0.1795, 0.8494], ["O", 0.3767, 0.8731, 0.6396], ["O", 0.9958, 0.4364, 0.2475], ["O", 0.5562, 0.33, 0.34], ["Nb", 0.3393, 0.2181, 0.353], ["Nb", 0.6255, 0.4557, 0.535], ["O", 0.5793, 0.4829, 0.463], ["O", 0.0437, 0.2394, 0.2794], ["O", 0.1511, 0.2186, 0.3803], ["O", 0.1929, 0.7073, 0.2314], ["Nb", 0.7173, 0.8315, 0.3507], ["O", 0.222, 0.9032, 0.7325], ["O", 0.1163, 0.126, 0.6389], ["O", 0.6499, 0.1021, 0.3308], ["Nb", 0.6127, 0.5197, 0.38], ["O", 0.1449, 0.9983, 0.3544], ["O", 0.3046, 0.5053, 0.2563], ["O", 0.7437, 0.3333, 0.5215], ["Nb", 0.3841, 0.5526, 0.6526], ["O", 0.3912, 0.7125, 0.5019], ["O", 0.0506, 0.9377, 0.8165], ["O", 0.7772, 0.1675, 0.223], ["Nb", 0.5928, 0.7073, 0.8298], ["Nb", 0.601, 0.9581, 0.6455], ["O", 0.7364, 0.9453, 0.4121], ["O", 0.5245, 0.5477, 0.5521], ["O", 0.5625, 0.1593, 0.4519], ["O", 0.7998, 0.721, 0.4083], ["O", 0.6713, 0.463, 0.6149], ["O", 0.5789, 0.8414, 0.3107], ["O", 0.5379, 0.5382, 0.6975], ["O", 0.3944, 0.978, 0.5173], ["Nb", 0.2495, 0.9914, 0.8063], ["O", 0.7617, 0.7571, 0.6269], ["Nb", 0.1898, 0.5487, 0.2848], ["O", 0.016, 0.4975, 0.462], ["Nb", 0.3244, 0.7842, 0.5644], ["Nb", 0.1069, 0.3357, 0.7452], ["O", 0.4674, 0.5084, 0.8235], ["O", 0.9793, 0.9672, 0.451], ["O", 0.8185, 0.6144, 0.5394], ["Nb", 0.3701, 0.0251, 0.6868], ["O", 0.3107, 0.6185, 0.6007], ["O", 0.489, 0.2533, 0.5521], ["O", 0.9837, 0.3045, 0.6832], ["O", 0.7561, 0.3341, 0.6955], ["O", 0.9085, 0.8701, 0.33], ["O", 0.7468, 0.6796, 0.7854], ["O", 0.4104, 0.4117, 0.3723], ["O", 0.3833, 0.9375, 0.2644], ["O", 0.7907, 0.0096, 0.6548], ["O", 0.2108, 0.1782, 0.5314], ["O", 0.2839, 0.0303, 0.6192], ["O", 0.9645, 0.3246, 0.5683], ["O", 0.1501, 0.7298, 0.5558], ["Nb", 0.0443, 0.0726, 0.3037], ["O", 0.9469, 0.526, 0.6267], ["H", 0.9953, 0.4179, 0.2091], ["H", 0.1104, 0.0354, 0.2113], ["H", 0.1042, 0.7023, 0.2247], ["H", 0.2689, 0.8105, 0.2428], ["H", 0.8184, 0.8899, 0.8878], ["H", 0.7631, 0.6017, 0.7904], ["H", 0.5964, 0.5778, 0.912], ["H", 0.407, 0.8098, 0.8437]]}, "structure_after_r2scan": {"lattice_angstrom": [[11.0, 0.0, 0.0], [-5.5, 9.526, 0.0], [0.0, 0.0, 24.583]], "sites_fractional": [["Mo", 0.1656, 0.6788, 0.0579], ["S", 0.8318, 0.3449, 0.9947], ["S", 0.8314, 0.3449, 0.1216], ["Mo", 0.3328, 0.0119, 0.0575], ["S", 0.9983, 0.6785, 0.9946], ["S", 0.9989, 0.6786, 0.1217], ["Mo", 0.1652, 0.179, 0.0581], ["S", 0.8322, 0.846, 0.9953], ["S", 0.8318, 0.8452, 0.1221], ["Mo", 0.332, 0.5113, 0.0587], ["S", 0.9982, 0.1784, 0.9947], ["S", 0.9986, 0.1787, 0.1221], ["Mo", 0.4985, 0.8447, 0.0578], ["S", 0.1657, 0.5115, 0.9947], ["S", 0.1652, 0.512, 0.1216], ["Mo", 0.4976, 0.3437, 0.0588], ["S", 0.165, 0.0119, 0.9944], ["S", 0.1669, 0.0125, 0.1209], ["Mo", 0.665, 0.6785, 0.0585], ["S", 0.3323, 0.3453, 0.9948], ["S", 0.3312, 0.3444, 0.1223], ["Mo", 0.8318, 0.012, 0.0586], ["S", 0.4976, 0.6774, 0.9951], ["S", 0.4986, 0.6788, 0.1221], ["Mo", 0.665, 0.1779, 0.0583], ["S", 0.3321, 0.8448, 0.994], ["S", 0.3329, 0.846, 0.121], ["Mo", 0.8322, 0.5115, 0.0583], ["S", 0.4992, 0.1788, 0.9945], ["S", 0.4983, 0.177, 0.1221], ["Mo", 0.9985, 0.8453, 0.0583], ["S", 0.6639, 0.5096, 0.9959], ["S", 0.6651, 0.5114, 0.1221], ["Mo", 0.9983, 0.3449, 0.0581], ["S", 0.6655, 0.0117, 0.9945], ["S", 0.6638, 0.0103, 0.1216], ["O", 0.82, 0.3555, 0.3271], ["O", 0.4686, 0.7607, 0.8484], ["O", 0.312, 0.8948, 0.845], ["Nb", 0.7013, 0.7223, 0.7014], ["O", 0.5507, 0.0402, 0.703], ["Nb", 0.4501, 0.911, 0.3261], ["Nb", 0.9987, 0.8374, 0.3982], ["O", 0.8241, 0.277, 0.4207], ["O", 0.6624, 0.6417, 0.3228], ["Nb", 0.4884, 0.6217, 0.4828], ["O", 0.6748, 0.8324, 0.7631], ["O", 0.7484, 0.1027, 0.504], ["O", 0.7826, 0.9032, 0.8534], ["O", 0.0099, 0.673, 0.3726], ["O", 0.6673, 0.6718, 0.8964], ["Nb", 0.3035, 0.1983, 0.5963], ["O", 0.3979, 0.8785, 0.4078], ["O", 0.5435, 0.7576, 0.6674], ["O", 0.0347, 0.9851, 0.2378], ["O", 0.3363, 0.3754, 0.6236], ["Nb", 0.189, 0.2422, 0.4567], ["O", 0.6803, 0.7919, 0.5023], ["O", 0.9757, 0.1303, 0.7727], ["Nb", 0.345, 0.9922, 0.442], ["O", 0.3922, 0.1335, 0.7602], ["O", 0.7508, 0.4543, 0.4018], ["O", 0.315, 0.1644, 0.4376], ["Nb", 0.6467, 0.2374, 0.3788], ["O", 0.2558, 0.5039, 0.7066], ["O", 0.0056, 0.2153, 0.4758], ["Nb", 0.598, 0.1245, 0.5324], ["O", 0.8496, 0.04, 0.3186], ["O", 0.0116, 0.8384, 0.6181], ["Nb", 0.8743, 0.33, 0.6345], ["O", 0.91, 0.9998, 0.5579], ["O", 0.4609, 0.2374, 0.6673], ["Nb", 0.943, 0.9716, 0.6277], ["O", 0.595, 0.386, 0.7697], ["O", 0.0806, 0.4153, 0.7981], ["Nb", 0.4103, 0.3151, 0.7994], ["Nb", 0.9114, 0.3207, 0.4938], ["Nb", 0.9485, 0.4842, 0.3874], ["O", 0.2621, 0.2926, 0.7578], ["O", 0.3082, 0.4292, 0.4711], ["Nb", 0.9015, 0.945, 0.7852], ["Nb", 0.8216, 0.9661, 0.4833], ["O", 0.1544, 0.8687, 0.448], ["O", 0.5644, 0.9377, 0.5699], ["O", 0.4256, 0.0873, 0.3649], ["O", 0.6879, 0.1717, 0.6089], ["O", 0.9062, 0.8881, 0.7128], ["O", 0.0841, 0.457, 0.3531], ["Nb", 0.8591, 0.2169, 0.2873], ["O", 0.5481, 0.6685, 0.4103], ["Nb", 0.8746, 0.6493, 0.6133], ["O", 0.2634, 0.1958, 0.2875], ["O", 0.3081, 0.7157, 0.3238], ["Nb", 0.6319, 0.3979, 0.6929], ["O", 0.7978, 0.6057, 0.6938], ["O", 0.3264, 0.1741, 0.851], ["O", 0.3777, 0.8736, 0.6393], ["O", 0.998, 0.4327, 0.2477], ["O", 0.5592, 0.3313, 0.34], ["Nb", 0.3421, 0.2191, 0.3534], ["Nb", 0.6264, 0.4516, 0.5353], ["O", 0.5835, 0.4846, 0.4639], ["O", 0.047, 0.2378, 0.2793], ["O", 0.1518, 0.2195, 0.3811], ["O", 0.191, 0.7023, 0.2316], ["Nb", 0.7184, 0.8349, 0.3512], ["O", 0.2242, 0.8976, 0.7344], ["O", 0.116, 0.1254, 0.6409], ["O", 0.6524, 0.1032, 0.333], ["Nb", 0.6159, 0.521, 0.3808], ["O", 0.1492, 0.0002, 0.3558], ["O", 0.3079, 0.5048, 0.2584], ["O", 0.7428, 0.332, 0.5224], ["Nb", 0.3837, 0.5507, 0.6526], ["O", 0.3915, 0.7119, 0.502], ["O", 0.0498, 0.9318, 0.816], ["O", 0.7765, 0.1658, 0.2259], ["Nb", 0.5946, 0.7038, 0.8312], ["Nb", 0.6, 0.9557, 0.6459], ["O", 0.7352, 0.9441, 0.4136], ["O", 0.5252, 0.5456, 0.5526], ["O", 0.5639, 0.1568, 0.4532], ["O", 0.8043, 0.7203, 0.4108], ["O", 0.6695, 0.4622, 0.6151], ["O", 0.5831, 0.8448, 0.3106], ["O", 0.5369, 0.5364, 0.6984], ["O", 0.3946, 0.9773, 0.5188], ["Nb", 0.2502, 0.9863, 0.8079], ["O", 0.7592, 0.7545, 0.6272], ["Nb", 0.1921, 0.5473, 0.2857], ["O", 0.018, 0.4977, 0.4632], ["Nb", 0.3238, 0.7829, 0.5644], ["Nb", 0.1062, 0.3315, 0.7454], ["O", 0.4699, 0.5061, 0.8245], ["O", 0.9828, 0.9724, 0.4518], ["O", 0.8203, 0.6108, 0.5401], ["Nb", 0.3697, 0.024, 0.6884], ["O", 0.3118, 0.618, 0.6011], ["O", 0.4882, 0.2505, 0.553], ["O", 0.981, 0.2992, 0.684], ["O", 0.7523, 0.3311, 0.6955], ["O", 0.9103, 0.8697, 0.3316], ["O", 0.7509, 0.6818, 0.7857], ["O", 0.4138, 0.4122, 0.3741], ["O", 0.3835, 0.9431, 0.2665], ["O", 0.7889, 0.0056, 0.656], ["O", 0.2104, 0.1747, 0.5327], ["O", 0.2802, 0.0259, 0.6212], ["O", 0.9623, 0.323, 0.5694], ["O", 0.1497, 0.728, 0.5556], ["Nb", 0.0464, 0.073, 0.3049], ["O", 0.9464, 0.5248, 0.6283], ["H", 0.9989, 0.4134, 0.2094], ["H", 0.1063, 0.0316, 0.2103], ["H", 0.1042, 0.6915, 0.2173], ["H", 0.2585, 0.804, 0.2417], ["H", 0.8176, 0.8975, 0.889], ["H", 0.7721, 0.6072, 0.7908], ["H", 0.6158, 0.581, 0.9139], ["H", 0.4127, 0.8085, 0.848]]}, "definitions": "The barrier for holes is the channel's valence edge less the insulator's, and that for electrons is the insulator's conduction edge less the channel's. By our own rule, the glass's valence edge passes over one filled level for every 20 anions, which in oxides usually puts it 0.2 to 0.7 eV under the highest, and with nitrogen can put it further. Its conduction edge passes over up to as many empty levels that are spread over fewer than ten atoms.", "run_times": ["r²SCAN and HSE06 on the channel in our DFT code, 2 runs (3 to 12 atoms): 8 to 30 s each on 16 vCPUs (AMD EPYC, Intel Xeon).", "melt, quench and vibrations of the glass with PET-MAD, 6 runs (98 atoms): 1,696 to 1,790 s each on 4 vCPUs (Intel Xeon).", "r²SCAN relaxation of the glass in our DFT code, 6 runs (98 atoms): 217 to 749 s each on 16 vCPUs (AMD EPYC, Intel Xeon).", "levels of the glass in our DFT code, once with HSE06 and twice with dielectric-dependent PBE0, 6 runs (98 atoms): 242 to 459 s each on 16 vCPUs (AMD EPYC).", "melt and quench of the film with PET-MAD, 16 runs (124 atoms): 790 to 2,065 s each on 4 vCPUs (AMD EPYC, Intel Xeon).", "relaxation of the sheet on the film with PET-MAD and D3, 16 runs (160 atoms): 297 to 2,039 s each on 4 vCPUs (AMD EPYC, Intel Xeon).", "r²SCAN+rVV10 relaxation of the stack in our DFT code, 16 runs (160 atoms): 59 to 132 s each on 16 vCPUs (AMD EPYC, Intel Xeon)."]}